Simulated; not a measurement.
{"formula": "Ag6Zn2Al", "space_group": "C2/c", "property": "relaxed structure and formation energy", "method": {"name": "r²SCAN", "program": "dft", "known_error": "On alloys and other crystals with few anions or none in our tests, it missed measured formation enthalpies by 0.05 eV per atom and volumes by 1.5% on average. Its competing phases and elements may have used any of our builds. Put on one zero, their energies agreed within 0.13 meV per atom in nine of ten, but about one magnetic run in fifty ended in another state."}, "notes": ["The hull is built from a list of measured and predicted phases of these elements, in the same method. Most of those were relaxed by a learned potential and then loosely by DFT, which in a few left the potential's cell as it was.", "In our tests the cohesive energies of 22 transition metals missed by 0.4 eV per atom on average, and a compound carries its elements' errors in proportion.", "The states at the Fermi level are averaged over about 0.1 eV.", "A label such as Ag1 counts that element's sites, in the structure's order.", "The formation energy is relative to fcc Ag, hcp Zn and fcc Al.", "Our list of phases has no other structure of this formula, so none was compared."], "structure": {"cell": {"a": 13.071, "b": 9.444, "c": 4.815, "beta": 97.39}, "sites": [["Ag", "8f", 0.0579, 0.1239, 0.0211], ["Ag", "8f", 0.1097, 0.3761, 0.3061], ["Ag", "8f", 0.2238, 0.3732, 0.8488], ["Zn", "8f", 0.1663, 0.1239, 0.5834], ["Al", "4e", 0, 0.6268, 0.25]], "relaxed_in": "r²SCAN", "before_relaxation": {"source": "a calculated one from the Alexandria database", "space_group": "C2/c", "cell": {"a": 14.104, "b": 9.412, "c": 4.653, "beta": 97.53}, "sites": [["Ag", "8f", 0.0633, 0.1165, 0.0276], ["Ag", "8f", 0.1033, 0.3837, 0.3007], ["Ag", "8f", 0.228, 0.382, 0.8612], ["Zn", "8f", 0.1682, 0.1346, 0.5822], ["Al", "4e", 0, 0.6371, 0.25]]}}, "values": {"formation_energy_eV_per_atom": -0.003, "energy_above_hull_meV_per_atom": 53, "cohesive_energy_eV_per_atom": 2.64, "band_gap_eV": 0.0, "states_at_fermi_level_per_eV_per_atom": 0.25, "unenhanced_sommerfeld_coefficient_mJ_per_K2_per_mol_of_atoms": 0.58, "density_g_per_cm3": 9.07, "volume_Å3_per_atom": 16.37, "magnetic_order": "none", "dimensions_of_bonding": 3, "is_polar": false, "nearest_neighbours_Å": {"Ag–Zn": 2.68, "Ag–Al": 2.72}, "neighbours": {"Ag1": "4 Zn at 2.69 to 2.91 Å, 1 Al at 2.75 Å and 5 Ag at 2.78 to 2.84 Å", "Ag2": "3 Al (1 at 2.72, 1 at 2.76 and 1 at 2.87 Å), 2 Zn at 2.78 and 2.91 Å and 5 Ag at 2.79 to 2.85 Å", "Ag3": "4 Zn at 2.68 to 2.92 Å, 5 Ag at 2.78 to 2.84 Å and 1 Al at 2.90 Å", "Zn": "10 Ag at 2.68 to 2.92 Å", "Al": "10 Ag at 2.72 to 2.90 Å"}, "shortest_distances_of_other_pairs_Å": {"Zn–Zn": 3.36, "Zn–Al": 3.37, "Al–Al": 3.4}, "lowest_mixture_of_other_formulas": [{"formula": "Ag4Al", "space_group": "P2_13", "share_of_atoms": 0.556, "formation_energy_eV_per_atom": -0.062, "structure_is_by_analogy": true}, {"formula": "Ag6Zn7", "space_group": "R-3m", "share_of_atoms": 0.361, "formation_energy_eV_per_atom": -0.052, "structure_is_from": "Alexandria"}, {"formula": "Ag2Zn", "space_group": "P-62m", "share_of_atoms": 0.083, "formation_energy_eV_per_atom": -0.038, "structure_is_from": "Alexandria"}], "energy_above_that_mixture_meV_per_atom": 53}, "notes_on_the_results": {"notes": ["DFT reaches this structure both by itself and after a learned potential has taken the relaxation's first steps. No distortion of lower symmetry was looked for, except any that an order of spins or orbitals brings, so the crystal may be unstable against one.", "No lower state came from starting with parallel spins."]}, "run_times": {"relaxation_and_ground_state": ["The learned potential PET-MAD, first guess at the structure, which DFT may not use (18 atoms): 8 s on 4 vCPUs (AMD EPYC).", "r²SCAN single point, 2 runs (18 atoms, 36 k-points, spin-polarised): 28 to 30 s each on 4 vCPUs (Intel Xeon).", "r²SCAN single point, 4 runs (18 atoms): from 12 s to 15 s (both of those: 120 k-points, spin-polarised, light settings) on 16 vCPUs (Intel Xeon), summing to 56 s.", "r²SCAN relaxation, 4 runs (18 atoms): from 14 s (48 k-points, 6 steps) to 56 s (324 k-points, 6 steps) on 16 vCPUs (Intel Xeon), summing to 1.8 min.", "r²SCAN single point with band energies (18 atoms, 168 k-points, bands at 221 k-points): 28 s on 16 vCPUs (Intel Xeon).", "Together these used 56 vCPU-minutes."]}}